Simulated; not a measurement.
{"fragment": "Ru(MeCp)2", "formula": "RuC12H14", "covered_by": "NH*, 12 in the cell, or 7.5 a nm²", "abbreviations": {"MeCp": "methylcyclopentadienyl, C6H7"}, "face": "Ru(0001)", "about": "Part of a network of reactions for the thermal atomic layer deposition of Ru on itself. The slab was cut from the crystal at rev-vdW-DF2's lattice (a = 2.711, c = 4.276 Å), and is 6.4 Å thick, with its lowest 50% of atoms held. In rev-vdW-DF2's tests of this slab with Cl, CO and an adatom, a finer k-mesh than the energies' moved an energy of adsorption by up to 0.01 eV (0.5%), a wider cell (where the site was the same) by 0.01 eV (0.6%), and more held layers by 0.07 eV (3.3%), where the percentages are of those energies' mean size.", "method": "Plane-wave PAW DFT in our DFT code. rev-vdW-DF2 made the structures and vibrations, from starts that learned potentials proposed, and r²SCAN+rVV10, optB88-vdW and RPBE are single points on those structures. optB88-vdW is close kin to rev-vdW-DF2, so their agreement shows little. RPBE has no dispersion, so it binds large fragments too weakly, to the slab and to each other. A star marks what is adsorbed. Energies are electronic, with no zero-point energy unless they say so. PET-MAD ran with D3 dispersion. The slab is Ru100, with its lowest 50 atoms held, in a cell of 1.59 nm² by 27.5 Å, with a dipole correction. Its k-mesh is 2×2 shifted for structures and 3×3 shifted for energies, which are extrapolated from a Gaussian smearing of 0.2 eV. Each energy had a search for lower electronic states. rev-vdW-DF2's also tested for a magnet, and the other methods have spin only where it found one. In a bond or a structure the slab's atoms are marked (s) and the layer's (l), and z is from the slab's highest atom under the layer alone. Atoms count as bonded within 1.22 times the sum of their covalent radii plus 0.1 Å, and hollows of different stacking aren't told apart. Wavenumbers are with the slab held still, so by the reduced mass the stretch of a bond to one of its atoms is too low, by up to about half where that atom is much the lighter. The layer is held still too, so the stretch of a heavy atom's bond to one of its light atoms can be several times too low. The layer's copies are spectators, and whatever the equation names is added to them. Every structure has that same count, which stay whole on the slab but are arranged anew, and its energy is taken against the layer alone, as its own search arranged it, which needn't be the lowest way. What is added can squeeze the spectators into the rest of a small cell, which can cost more than on a wide face at this coverage. Only a metal atom that is added, bare or in a complex, may bond to spectators, and not if one of its ligands is their like. Any other bond to one counts as another species, and so as another step. Whether such a layer would form, or last at a process's temperature, isn't tested here.", "the_layer_alone_in_rev-vdW-DF2": {"copies_by_their_bonds": {"N to 3 Ru": 12}}, "known_errors": ["Against 9 binding energies of H, O and small molecules on Ru, Rh and Ir, derived from measurements, the mean absolute error was 0.33 eV (29% of the mean size) in rev-vdW-DF2, 0.49 (43%) in r²SCAN+rVV10, 0.33 (29%) in optB88-vdW and 0.29 (25%) in RPBE. In rev-vdW-DF2, all of them were too strong. RPBE's error is mostly that of NH₃ and two alkanes, which it binds too weakly or not at all. In rev-vdW-DF2, 7 differences between them of over 0.2 eV (0.61 on average) were 25% off, and 100% had the right sign. So rev-vdW-DF2 missed our pass mark (0.2 eV and 25%, with differences under 50% off and 85% right in sign). Trends between faces are barely tested. No measured case had a halogen, a precursor or a large ligand, or was on Mo or a compound.", "In all 26 whole reactions that were checked against tabulated enthalpies (of metal halides, carbonyls and RuO₄), all four methods put the way from the gaseous precursor to the film too far uphill, by a mean 1.6 to 1.9 eV a molecule (47% to 57% of the mean size). Their spread doesn't show this error, and how it's shared among the steps is unknown.", "That check is of clean faces. Among spectators only two values were checked, water's binding among O on Ru and CO's barrier to burning among O on Rh (with 0.44 of a layer, against the measured 0.5), and the mean absolute error was 0.18 eV (20% of the mean size) in rev-vdW-DF2, 0.33 (37%) in r²SCAN+rVV10, 0.18 (21%) in optB88-vdW and 0.27 (30%) in RPBE. These are too few for a pass.", "A lower arrangement may exist. A fragment that is no step's reactant has seldom had such a start.", "Of 161 random states and tops on covered faces, a search twice as long from another seed found one lower by over 0.1 eV for 29 (18%), by 1.12 eV at most, and only a higher one for 25. It found one for 1 of the 2 that had none.", "In 14 random cases with no spin in the narrower cells, VASP's r²SCAN+rVV10 gave the saddles' heights over their two ends within 0.008 eV of this program's on average (1.0% of their mean size), and 0.04 eV at worst."], "search": "The learned potential PET-MAD relaxed 56 starts, and then 32 changes to the lowest. The starts brought the free molecule down onto the layer or into a hole in it, or took its poses from the clean face, so a lower form may lie behind a barrier. Another learned potential relaxed the lowest again. DFT relaxed 4 of the proposed structures.", "reaction": "Ru(MeCp)2(g) → Ru(MeCp)2*", "its_energy_eV": {"covered": {"rev-vdW-DF2": -0.92, "r²SCAN+rVV10": -1.19, "optB88-vdW": -1.14, "RPBE": 0.31, "range": "1.50 eV, 169% of their mean size (0.27 eV without RPBE)", "signs": "differ, but only by RPBE's"}, "clean": {"rev-vdW-DF2": -1.3, "r²SCAN+rVV10": -1.64, "optB88-vdW": -1.27, "RPBE": 0.49}}, "rise_from_the_clean_face_eV": {"rev-vdW-DF2": 0.37, "r²SCAN+rVV10": 0.45, "optB88-vdW": 0.13, "RPBE": -0.18, "range": "0.63 eV, 223% of their mean size (0.32 eV without RPBE)", "signs": "differ, but only by RPBE's"}, "in_rev-vdW-DF2": {"bonded": "it lies clear of the slab", "bonded_on_the_clean_face": "C to 1 Ru (×2); C to 2 Ru; H to 1 Ru", "bonds_to_the_slab_Å": "none, and the nearest contact is 3.00 Å", "own_bonds_Å": {"Ru1–C6": 2.2, "C2–C6": 1.5, "Ru1–C7": 2.18, "C6–C7": 1.44, "Ru1–C9": 2.18, "C7–C9": 1.43, "Ru1–C11": 2.19, "C9–C11": 1.43, "Ru1–C13": 2.2, "C6–C13": 1.44, "C11–C13": 1.44, "Ru1–C19": 2.2, "C15–C19": 1.5, "Ru1–C20": 2.21, "C19–C20": 1.43, "Ru1–C22": 2.2, "C20–C22": 1.43, "Ru1–C24": 2.18, "C22–C24": 1.43, "Ru1–C26": 2.17, "C19–C26": 1.44, "C24–C26": 1.44}, "bader_charge_e": -0.06, "bader_charges_e": {"Ru1": 0.59, "C2": 0.04, "C6": -0.08, "C7": -0.12, "C9": -0.11, "C11": -0.12, "C13": -0.14, "C15": 0.04, "C19": -0.08, "C20": -0.13, "C22": -0.12, "C24": -0.11, "C26": -0.12}, "work_function_eV": {"the_layer_alone": 3.21, "with_it": 3.28}, "wavenumbers_cm-1": "26 29 40 42 47 67 74 109 153 174 178 189 244 310 314 343 380 392 404 424 445 576 582 591 597 611 622 779 791 799 807 827 829 844 859 874 890 905 915 965 970 1006 1012 1015 1019 1027 1033 1034 1044 1214 1217 1220 1223 1325 1344 1348 1360 1363 1369 1370 1373 1426 1435 1436 1443 1458 1460 2912 2914 2963 2966 2995 2999 3065 3076 3108 3114 3119 3121 3138 3138", "to_the_nearest_spectators_Å": ["H12–H(l) 2.23", "H17–H(l) 2.35", "Ru1–H(l) 2.82"], "structure_Å": "Ru1 0.00 0.00 4.84; C2 -3.02 -1.18 4.06; H3 -2.85 -2.09 4.65; H4 -4.09 -0.94 4.12; H5 -2.79 -1.38 3.00; C6 -2.19 -0.04 4.57; C7 -1.87 0.25 5.94; H8 -2.15 -0.35 6.80; C9 -1.12 1.48 5.98; H10 -0.75 1.97 6.88; C11 -0.98 1.95 4.64; H12 -0.46 2.86 4.34; C13 -1.63 1.01 3.77; H14 -1.75 1.08 2.69; C15 0.17 -3.24 4.13; H16 -0.64 -3.48 4.83; H17 -0.24 -3.16 3.11; H18 0.87 -4.10 4.12; C19 0.88 -1.99 4.51; C20 1.48 -1.05 3.59; H21 1.45 -1.15 2.50; C22 2.14 -0.03 4.34; H23 2.69 0.81 3.92; C24 1.97 -0.32 5.73; H25 2.36 0.26 6.56; C26 1.19 -1.52 5.83; H27 0.89 -2.01 6.76; H(l) -1.06 3.39 2.26; H(l) -2.36 -3.56 2.17; H(l) 0.40 0.81 2.17"}, "notes": ["Ru(MeCp)2* is bound differently on the clean face (C to 1 Ru (×2); C to 2 Ru; H to 1 Ru), so the two faces' values are of unlike states."], "run_times": ["a search for a fragment's layers with the learned potential PET-MAD (162 atoms): 2,599 s on 16 vCPUs (AMD EPYC).", "anneals by molecular dynamics, and relaxations with a learned potential, and not DFT (124 atoms): 93 s on one shared H100.", "relaxations with a learned potential, and not DFT, 2 runs (124 to 151 atoms): 1 to 2 s each on one shared H100.", "rev-vdW-DF2 relaxation of a slab in our DFT code, 8 runs (124 to 151 atoms): 105 to 1,473 s each on 16 vCPUs (AMD EPYC).", "rev-vdW-DF2 single point on a slab in our DFT code, with a search for lower electronic states, 3 runs (124 atoms): 66 to 900 s each on 16 vCPUs (AMD EPYC).", "a search for a fragment's poses with the learned potential PET-MAD (127 atoms): 1,724 s on 16 vCPUs (Intel Xeon).", "a search for a fragment's poses among spectators with the learned potential PET-MAD (151 atoms): 572 s on 16 vCPUs (Intel Xeon).", "r²SCAN+rVV10 single point on a slab in our DFT code, with a search for lower electronic states, 2 runs (124 to 151 atoms): 358 to 426 s each on 16 vCPUs (AMD EPYC).", "optB88-vdW single point on a slab in our DFT code, with a search for lower electronic states, 2 runs (124 to 151 atoms): 111 to 226 s each on 16 vCPUs (AMD EPYC).", "RPBE single point on a slab in our DFT code, with a search for lower electronic states, 2 runs (124 to 151 atoms): 78 to 135 s each on 16 vCPUs (AMD EPYC).", "a run of our DFT code that needed more memory (151 atoms): 384 s on 16 vCPUs (AMD EPYC).", "rev-vdW-DF2 single point on a slab in our DFT code, with a search for lower electronic states (151 atoms): 437 s on 32 vCPUs (AMD EPYC).", "rev-vdW-DF2 force constants of an adsorbate by finite differences in our DFT code, 5 runs (151 atoms): 1,352 to 4,556 s each on 16 vCPUs (AMD EPYC, Intel Xeon)."]}